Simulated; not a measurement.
{"title": "Zn dissolved in TaSi₂", "series": ["Guests in TaSi₂, between the sites", "Guests in TaSi₂, on the Si site", "Guests in TaSi₂, on the Ta site", "Zn in silicides, between the sites", "Zn in silicides, on a metal's site", "Zn in silicides, on a non-metal's site"], "method": "Plane-wave PAW DFT in our DFT code, in a neutral periodic cell of the ideal crystal, of fixed size, at 0 K, with no zero-point energy or spin–orbit coupling. The learned potential PET-OMat-S 1.0 proposed starting structures, and gives none of the values. r²SCAN relaxed them with quicker settings: a 2×2×2 k-mesh, a smearing of 0.2 eV, coarser grids, larger cores for a host's late metals, and plane waves that fade out around 390 eV. r²SCAN's energies are single points at those structures, on a 5×5×5 mesh (interpolated from a coarser one) with that cutoff at 390 eV and a search for lower electronic and magnetic states, and are extrapolated from a smearing of 0.1 eV to none. PBEsol, RPBE and optB86b-vdW gave single points on the coarse mesh, with spin only where r²SCAN has moments and with those structures stretched to each one's own lattice, and take r²SCAN's correction for the mesh. Tantalum has 13 valence electrons.", "definitions": "A solution energy is that of putting one guest atom in the crystal, and is positive where that costs energy. The guest comes from hexagonal close-packed Zn. A removed host atom goes to a reservoir at either of two limits. Each is where the host meets that pure element (body-centred cubic Ta; diamond-cubic Si) or, if that comes first, where the other element's vacancies cost nothing. Each method has its own limits, which are named as in r²SCAN. These are outer bounds, which ignore antisites, the host's other compounds and any that the guest would form. A relaxation volume is by how much the defect would swell the crystal at a fixed shape (which the bulk modulus also assumes), from the cell's pressure. The strain energy is roughly what that swelling would take off the solution energy, and hasn't been taken off. A route's highest saddle includes the making of any vacancy, and so is its activation energy in equilibrium, along its easiest direction. Routes and sites that aren't listed aren't compared, and may be lower.", "known_errors": "These solution energies haven't been checked against measurements. Interstitials' barriers in compounds haven't been checked against measurements. In compounds, activation energies were on average 51% off the measured ones, and 9 of 10 were too high. That misses our mark for the values. In tests, a final mesh 1.6 times as dense moved 9 solution energies by 0.03 eV on average (0.9% of their size, and 0.06 eV at most). Cells of twice the size moved 15 solution energies by 0.05 eV on average (1.4% of their size, and 0.19 eV at most). VASP in our DFT code's place moved 9 solution energies by 0.01 eV on average (0.3% of their size, and 0.03 eV at most).", "host": {"name": "TaSi₂", "structure": "CrSi₂ type", "space_group": "P6_222 (180)", "r²SCAN lattice constants, Å": [4.777, 4.777, 6.556], "r²SCAN bulk modulus, GPa": 196, "supercell": "162 sites, at least 13.11 Å from their images", "formation energy, eV per atom": {"r²SCAN": -0.46, "PBEsol": -0.58, "RPBE": -0.44, "optB86b-vdW": -0.45}, "r²SCAN mean Bader charges, e": {"Ta": 0.94, "Si": -0.47}, "r²SCAN chemical potentials, in eV from the pure elements'": {"Ta-rich": {"Ta": 0.0, "Si": -0.69}, "Si-rich": {"Ta": -1.38, "Si": 0.0}}}, "sites": {"on the Ta site": {"solution energy, eV": {"against pure Ta": {"r²SCAN": 3.88, "PBEsol": 3.59, "RPBE": 3.51, "optB86b-vdW": 3.54}, "Ta-rich": {"r²SCAN": 3.88, "PBEsol": 3.59, "RPBE": 3.51, "optB86b-vdW": 3.54}, "Si-rich": {"r²SCAN": 2.5, "PBEsol": 1.84, "RPBE": 2.17, "optB86b-vdW": 2.18}}, "agreement": "r²SCAN, PBEsol, RPBE and optB86b-vdW put its value against pure Ta from 3.51 to 3.88 eV, a spread of 10% of r²SCAN's value.", "in r²SCAN": {"guest's nearest atoms' distances, Å": {"Si": [2.58, 2.59, 2.6, 2.61, 2.72, 2.72, 2.75, 2.75, 2.86, 2.94], "Ta": [3.21, 3.22, 3.27, 3.28]}, "guest's Bader charge, e": 0.47, "guest's Bader volume, Å³": 11.4, "guest's moment, μB": 0.0, "relaxation volume, Å³": 0.7, "those distances in the perfect crystal, Å": {"Si": [2.6, 2.6, 2.6, 2.6, 2.72, 2.72, 2.72, 2.72, 2.83, 2.83], "Ta": [3.24, 3.24, 3.24, 3.24]}, "guest's distance from the site, Å": 0.05, "largest move of a host atom, Å": 0.08, "strain energy of the fixed cell, eV": 0.0, "atoms around the guest (x y z from it, Å)": "Si 1.19 -0.61 -2.21; Si -1.19 -0.61 2.22; Si -1.18 0.71 -2.20; Si 1.17 0.71 2.22; Si 2.40 -1.27 0.03; Si -2.40 -1.28 -0.01; Si 2.39 1.37 -0.01; Si -2.39 1.36 0.03; Si 0.00 -2.86 0.01; Si 0.00 2.94 0.01; Ta -1.18 -2.02 -2.19; Ta 1.18 -2.02 2.21; Ta 1.18 2.12 -2.19; Ta -1.19 2.12 2.21"}}, "on the Si site": {"solution energy, eV": {"against pure Si": {"r²SCAN": 0.62, "PBEsol": 0.81, "RPBE": 0.65, "optB86b-vdW": 0.63}, "Ta-rich": {"r²SCAN": -0.07, "PBEsol": -0.06, "RPBE": -0.01, "optB86b-vdW": -0.05}, "Si-rich": {"r²SCAN": 0.62, "PBEsol": 0.81, "RPBE": 0.65, "optB86b-vdW": 0.63}}, "agreement": "r²SCAN, PBEsol, RPBE and optB86b-vdW put its value against pure Si from 0.62 to 0.81 eV, a spread of 31% of r²SCAN's value.", "in r²SCAN": {"guest's nearest atoms' distances, Å": {"Si": [2.54, 2.54, 2.65, 2.73, 2.73, 3.16, 3.17, 3.25, 3.26], "Ta": [2.66, 2.66, 2.79, 2.8, 2.83]}, "guest's Bader charge, e": -0.1, "guest's Bader volume, Å³": 12.4, "guest's moment, μB": 0.0, "relaxation volume, Å³": 2.5, "those distances in the perfect crystal, Å": {"Si": [2.55, 2.55, 2.62, 2.83, 2.83, 3.15, 3.15], "Ta": [2.6, 2.6, 2.72, 2.72, 2.83]}, "guest's distance from the site, Å": 0.06, "largest move of a host atom, Å": 0.07, "strain energy of the fixed cell, eV": 0.0, "atoms around the guest (x y z from it, Å)": "Si -0.06 -1.33 -2.16; Si -1.18 0.61 2.17; Si -2.30 -1.33 0.00; Ta 0.00 1.41 -2.25; Ta 1.22 -0.71 2.25; Si 0.07 2.73 -0.01; Si 2.40 -1.31 0.01; Ta -2.42 1.40 0.01; Ta 0.01 -2.80 0.00; Ta 2.45 1.41 0.00; Si -2.30 -0.03 -2.16; Si -1.18 -1.98 2.17; Si 2.42 -0.02 -2.17; Si 1.19 2.11 2.18"}}, "added, as an interstitial": {"solution energy, eV": {"r²SCAN": 3.93, "PBEsol": 3.94, "RPBE": 4.0, "optB86b-vdW": 3.86}, "agreement": "r²SCAN, PBEsol, RPBE and optB86b-vdW put it from 3.86 to 4.00 eV, a spread of 4% of r²SCAN's value.", "in r²SCAN": {"form": "The guest lies off the sites, 1.71 Å from the nearest.", "guest's nearest atoms' distances, Å": {"Si": [2.18, 2.18, 2.18, 2.18], "Ta": [2.67, 2.67, 2.68, 2.68]}, "guest's Bader charge, e": -1.1, "guest's Bader volume, Å³": 13.7, "guest's moment, μB": 0.0, "relaxation volume, Å³": 18.6, "atoms around the guest (x y z from it, Å)": "Si -1.34 -1.05 1.36; Si -1.34 1.05 -1.36; Si 1.34 1.05 1.36; Si 1.34 -1.05 -1.36; Ta -1.19 2.12 1.12; Ta 1.19 -2.12 1.12; Ta -1.19 -2.12 -1.13; Ta 1.19 2.12 -1.13", "strain energy of the fixed cell, eV": 0.09}}}, "compared": {"Ta-rich": {"lowest of these sites": {"r²SCAN": "Si site", "PBEsol": "Si site", "RPBE": "Si site", "optB86b-vdW": "Si site"}, "each route's highest saddle over the guest on its lowest site, eV": {"as an interstitial": {"r²SCAN": 4.85, "PBEsol": 4.8, "RPBE": 4.71, "optB86b-vdW": 4.68}, "by Si vacancies": {"r²SCAN": 2.18, "PBEsol": 2.31, "RPBE": 1.94, "optB86b-vdW": 2.08}}, "lowest of these routes": {"r²SCAN": "by Si vacancies", "PBEsol": "by Si vacancies", "RPBE": "by Si vacancies", "optB86b-vdW": "by Si vacancies"}}, "Si-rich": {"lowest of these sites": {"r²SCAN": "Si site", "PBEsol": "Si site", "RPBE": "Si site", "optB86b-vdW": "Si site"}, "each route's highest saddle over the guest on its lowest site, eV": {"as an interstitial": {"r²SCAN": 4.16, "PBEsol": 3.92, "RPBE": 4.04, "optB86b-vdW": 4.0}, "by Si vacancies": {"r²SCAN": 2.87, "PBEsol": 3.18, "RPBE": 2.61, "optB86b-vdW": 2.76}}, "lowest of these routes": {"r²SCAN": "by Si vacancies", "PBEsol": "by Si vacancies", "RPBE": "by Si vacancies", "optB86b-vdW": "by Si vacancies"}}}, "run_times": ["r²SCAN relaxation of the perfect supercell, in our DFT code (162 atoms): 145 s on 16 vCPUs (AMD EPYC).", "r²SCAN single points at the full cutoff, on the fine mesh with a search for lower electronic states, and on the coarse mesh, in our DFT code, 7 runs (162 to 163 atoms): 302 to 1,543 s each on 32 vCPUs (AMD EPYC, Intel Xeon).", "single points in PBEsol, RPBE, optB86b-vdW, in our DFT code, 4 runs (162 to 163 atoms): 143 to 660 s each on 8 vCPUs (AMD EPYC).", "relaxations of a reference crystal or molecule in each functional, in our DFT code, 8 runs (1 to 9 atoms): 5 to 43 s each on 8 vCPUs (AMD EPYC).", "a search for single sites' forms with the learned potential PET-OMat-S 1.0, which only proposes structures, 2 runs (162 atoms): 42 to 61 s each on 4 vCPUs (AMD EPYC).", "r²SCAN relaxations of one site, in our DFT code, 2 runs (162 atoms): 105 to 138 s each on 8 vCPUs (AMD EPYC).", "a search for forms and paths with the learned potential PET-OMat-S 1.0, which only proposes structures (163 atoms): 567 s on 8 vCPUs (AMD EPYC).", "a stretch of the search for the lowest path, which is many r²SCAN relaxations and elastic bands, in our DFT code (163 atoms): 2,608 s on 16 vCPUs (AMD EPYC)."]}